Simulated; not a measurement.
{"formula": "Cu2CoSnSe4", "space_group": "I-42m", "property": "phonon spectrum", "method": {"name": "harmonic phonons by finite displacements in r²SCAN", "program": "The DFT code for the forces and phonopy 4.13 for the interpolation, with our own scripts for the force constants and sums", "known_error": "In our tests of r²SCAN on magnetic insulators, mostly with a U, the highest optical frequency at Γ, without any longitudinal shift, was typically 1% from the measured one and at worst 35% (17 crystals), and the entropy, which lacks the spins' part, up to 22% too low (4)."}, "notes": ["The force constants are from frozen waves at 6 distinct wavevectors, on a superlattice that is at least 11 Å across.", "Its magnetic state has less symmetry than its space group, as has any distortion that comes with it, which can split modes, and where it makes two kinds of one named point, the softer is listed.", "The sums over the modes are given whether or not the crystal survives to each temperature, and leave out anharmonicity, thermal expansion and the spins' part.", "An instability between the calculated wavevectors could be missed, as could a weak one to a uniform strain.", "The Debye temperature is that of a Debye spectrum with the same mean frequency, and can lie far from the usual one, which rests on the sound waves.", "The dispersion's lines are in the reciprocal axes of the conventional cell, and run from Γ up to the wave that doubles the primitive cell. A point with * is interpolated, which is least sure for the lowest branches, and can make a real mode imaginary. The moments make some equivalent directions unlike. Each line is only one of those, and its indices don't say which. Without the LO–TO splitting, its longitudinal modes may be too low at ζ = 0, and any interpolated point is less sure.", "Wavevectors q are in the reciprocal axes of the conventional cell.", "The values leave out spin–orbit coupling.", "The remaining notes are on the crystal's structure and ground state.", "r²SCAN can choose the wrong magnetic order, or give one to a crystal that really has none."], "caution": "Some of these results are doubtful; see the notes after them.", "values": {"has_imaginary_modes": false, "highest_frequency_cm-1": 253, "optical_frequencies_at_gamma_cm-1": [65, 65, 72, 89, 90, 90, 150, 157, 157, 168, 172, 188, 190, 190, 204, 215, 215, 220, 220, 222, 245], "frequencies_at_zone_boundary_cm-1": {"q = (1/2, 1/2, 0)": [46, 48, 52, 52, 53, 61, 82, 84, 128, 131, 147, 150, 177, 188, 189, 193, 194, 197, 212, 213, 218, 220, 224, 248], "q = (0, 0, 1)": [51, 51, 55, 58, 58, 74, 78, 79, 104, 109, 163, 163, 179, 188, 189, 189, 189, 194, 216, 216, 216, 217, 217, 253], "q = (1/2, 0, 1/2)": [52, 58, 63, 65, 74, 77, 89, 89, 109, 121, 145, 147, 172, 177, 189, 189, 198, 199, 212, 213, 215, 229, 231, 241]}, "dispersion_cm-1": {"(ζ, 0, 0)": {"ζ = 0": [0, 0, 0, 65, 65, 72, 89, 89, 90, 150, 157, 157, 168, 172, 188, 190, 190, 204, 215, 215, 220, 220, 222, 245], "ζ = 1/4*": [33, 39, 55, 68, 73, 74, 74, 87, 94, 148, 148, 150, 175, 179, 180, 191, 193, 204, 214, 215, 217, 225, 226, 243], "ζ = 1/2*": [53, 60, 61, 63, 78, 83, 84, 86, 104, 130, 134, 153, 171, 178, 186, 193, 196, 200, 212, 215, 216, 228, 230, 241], "ζ = 3/4*": [52, 58, 59, 65, 66, 75, 80, 82, 111, 114, 147, 160, 174, 182, 189, 193, 194, 194, 214, 216, 217, 222, 225, 248], "ζ = 1": [51, 51, 55, 58, 58, 74, 78, 79, 104, 109, 163, 163, 179, 188, 189, 189, 189, 194, 216, 216, 216, 217, 217, 253]}, "(ζ, ζ, 0)": {"ζ = 0": [0, 0, 0, 65, 65, 72, 89, 89, 90, 150, 157, 157, 168, 172, 188, 190, 190, 204, 215, 215, 220, 220, 222, 245], "ζ = 1/8*": [20, 25, 43, 65, 70, 73, 80, 87, 94, 149, 152, 153, 174, 176, 183, 190, 192, 204, 214, 215, 220, 221, 224, 244], "ζ = 1/4*": [36, 50, 62, 65, 67, 78, 80, 81, 91, 145, 147, 151, 176, 181, 182, 190, 195, 202, 214, 214, 220, 222, 225, 244], "ζ = 3/8*": [45, 55, 56, 60, 62, 64, 70, 88, 112, 140, 146, 151, 175, 185, 189, 189, 197, 198, 213, 214, 220, 221, 223, 247], "ζ = 1/2": [46, 48, 52, 52, 53, 61, 82, 84, 128, 131, 147, 150, 177, 188, 189, 193, 194, 197, 212, 213, 218, 220, 224, 248]}, "(0, 0, ζ)": {"ζ = 0": [0, 0, 0, 65, 65, 72, 89, 89, 90, 150, 157, 157, 168, 172, 188, 190, 190, 204, 215, 215, 220, 220, 222, 245], "ζ = 1/4*": [17, 17, 28, 65, 65, 70, 87, 88, 88, 147, 158, 158, 171, 174, 186, 190, 190, 203, 215, 215, 220, 220, 222, 246], "ζ = 1/2*": [32, 32, 56, 64, 64, 64, 83, 84, 84, 139, 160, 161, 177, 179, 183, 190, 190, 201, 215, 215, 219, 219, 220, 249], "ζ = 3/4*": [44, 44, 58, 61, 61, 75, 80, 80, 85, 125, 163, 163, 179, 185, 186, 189, 189, 197, 216, 216, 217, 218, 218, 252], "ζ = 1": [51, 51, 55, 58, 58, 74, 78, 79, 104, 109, 163, 163, 179, 188, 189, 189, 189, 194, 216, 216, 216, 217, 217, 253]}}, "density_of_states": {"bin_width_cm-1": 20, "percent_of_modes": [0, 1, 10, 16, 7, 2, 4, 8, 6, 18, 14, 8, 4]}, "mean_frequency_cm-1": 147, "mean_frequency_by_element_cm-1": {"Cu": 123, "Co": 172, "Sn": 134, "Se": 156}, "debye_temperature_of_the_mean_frequency_K": 282, "widest_gap_cm-1": 9, "branch_groups": [{"branches": 18, "range_cm-1": [0, 204], "kinetic_energy_percent": {"Se": 49, "Cu": 33, "Sn": 10}}, {"branches": 5, "range_cm-1": [212, 231], "kinetic_energy_percent": {"Se": 54, "Sn": 23, "Co": 22}}, {"branches": 1, "range_cm-1": [240, 253], "kinetic_energy_percent": {"Co": 58, "Se": 39}}], "zero_point_energy_meV_per_atom": 27.3, "vibrational_free_energy_meV_per_atom": {"50 K": 26, "100 K": 21, "200 K": -1, "298 K": -35, "600 K": -181, "1000 K": -435}, "vibrational_entropy_J_per_K_mol_atoms": {"50 K": 5.2, "100 K": 14.2, "200 K": 28.2, "298 K": 37.4, "600 K": 54.4, "1000 K": 67.0}, "isochoric_heat_capacity_J_per_K_mol_atoms": {"50 K": 8.9, "100 K": 17.1, "200 K": 22.4, "298 K": 23.7, "600 K": 24.6, "1000 K": 24.8}, "isochoric_specific_heat_at_298_K_J_per_g_K": 0.306, "mean_on_site_force_constant_N_per_m": {"Cu": 67, "Co": 119, "Sn": 162, "Se": 132}, "rms_displacement_along_one_axis_at_298_K_Å": {"Cu": 0.128, "Co": 0.103, "Sn": 0.099, "Se": 0.1}, "rms_displacement_along_one_axis_at_0_K_Å": {"Cu": 0.053, "Co": 0.047, "Sn": 0.039, "Se": 0.043}, "rms_displacement_by_axis_at_298_K_Å": {"Cu": {"c": 0.132, "perpendicular to c": 0.126}, "Co": {"c": 0.102, "perpendicular to c": 0.103}, "Sn": {"c": 0.099, "perpendicular to c": 0.098}, "Se": {"c": 0.098, "perpendicular to c": 0.101}}}, "measured": ["Measured: Debye temperature 236 K (stannite, ceramic, 97% dense, 300 K, from elastic constants, ultrasonic)."], "structure": {"cell": {"a": 5.667, "c": 11.283}, "sites": [["Cu", "4d", 0, 0.5, 0.25], ["Co", "2a", 0, 0, 0], ["Sn", "2b", 0, 0, 0.5], ["Se", "8i", 0.2359, 0.2359, 0.1328]], "relaxed_in": "r²SCAN", "starting_structure": "a measured one from the Crystallography Open Database"}, "ground_state": {"method": "r²SCAN", "program": "dft", "energy_above_hull_meV_per_atom": 0, "magnetic_order": "antiferromagnetic"}, "notes_on_the_results": {"notes": ["No Born charges could be had, so the LO–TO splitting is left out near Γ, and the top of each band of modes may be too low. So may the highest frequency, and any gap between the bands may be too wide or not be real.", "The zone's boundary is listed only where a wave doubles the cell. The softest mode there has 53% of its kinetic energy on Cu and 47% on Se, and moves the atoms mostly perpendicular to c. Cu moves furthest.", "The forces are those of its calculated antiferromagnetic order at 0 K.", "The remaining notes are on the crystal's structure and ground state.", "Without a U, the gap in r²SCAN of a compound with moments on an open d shell can be several times too narrow."]}, "run_times": {"this_property": ["r²SCAN single point, 114 runs (spin-polarised): from 49 s (16 atoms, 144 k-points) to 5.3 min (32 atoms, 72 k-points) on 16 vCPUs, summing to 3.9 h.", "PBEsol+U single point, 4 runs (16 atoms, spin-polarised): from 15 s (24 k-points, light settings) to 24 s (30 k-points) on 4 vCPUs (AMD EPYC), summing to 78 s.", "PBEsol+U single point (16 atoms, 288 k-points, spin-polarised): 34 s on 16 vCPUs (AMD EPYC).", "PBEsol+U search for the lowest filling of the orbitals, 2 runs (16 atoms, spin-polarised, light settings): 19 s (12 k-points) and 66 s (15 k-points) on 4 vCPUs (AMD EPYC).", "PBEsol+U relaxation (16 atoms, 120 k-points, spin-polarised, 5 steps): 43 s on 16 vCPUs (AMD EPYC).", "PBEsol+U single point with band energies, 2 runs (16 atoms, 288 k-points, spin-polarised): 51 s (bands at 21 k-points) and 1.7 min (bands at 184 k-points) on 16 vCPUs (AMD EPYC).", "phonopy, phonon spectrum and thermal properties from given force constants (8 atoms): 1 s on 4 vCPUs (Intel Xeon).", "phonopy, phonon density of states from given force constants (8 atoms): 1 s on 4 vCPUs (Intel Xeon).", "phonopy, phonon dispersion from given force constants (8 atoms): 1 s on 4 vCPUs (Intel Xeon).", "Together these used 64 vCPU-hours."]}}